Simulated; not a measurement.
{"formula": "Pr2ZrS5", "space_group": "Pnma", "property": "Bader charges", "method": {"name": "r²SCAN, with Bader's analysis of the density", "program": "our DFT code", "known_error": "In our tests on ten compounds of lanthanides with 4f in the core, our DFT code's charge on the lanthanide was 0.03 to 0.08 e higher than VASP's, and no other element's differed by more."}, "notes": ["Sites are numbered by element in the order of the structure's list, and are given only where an element's atoms differ by 0.05 e or more.", "A Bader charge is not an oxidation state: in a salt it's usually smaller, and in an alloy it also counts how the atoms share the space.", "Our own script averages the atoms' charges, and gives any maximum of the density on a bond between two like atoms of a non-metal or metalloid to those atoms.", "The remaining notes are on the crystal's structure and ground state.", "Pr is calculated as trivalent, with its 4f electrons held in the core, so their moment and levels are left out. Its PAW file is pslibrary's, regenerated with an added f projector that was set by agreement with VASP.", "The gap in r²SCAN is typically 20 to 30% too narrow, by our tests."], "structure": {"cell": {"a": 11.704, "b": 8.072, "c": 7.43}, "sites": [["Pr", "8d", 0.1754, 0.0007, 0.0382], ["Zr", "4c", 0.4919, 0.25, 0.0742], ["S", "4c", 0.2058, 0.25, 0.3248], ["S", "4c", 0.3153, 0.25, 0.8457], ["S", "4c", 0.4955, 0.25, 0.4424], ["S", "8d", 0.0836, 0.0348, 0.6661]], "relaxed_in": "r²SCAN", "starting_structure": "a calculated one from the Materials Project"}, "values": {"mean_charges_e": {"Pr": 1.97, "Zr": 2.2, "S": -1.23}, "charges_of_unlike_sites_e": {"S1": -1.27, "S2": -1.27, "S3": -1.24, "S4": -1.18}, "mean_basin_volumes_Å3": {"Pr": 18.8, "Zr": 12.6, "S": 25.0}}, "ground_state": {"method": "r²SCAN", "program": "our DFT code", "energy_above_hull_meV_per_atom": 0, "magnetic_order_without_4f_moments": "none"}, "run_times": {"this_property": ["Our DFT code, r²SCAN single point with Bader charges (32 atoms, 72 k-points): 30 s on 16 vCPUs (AMD EPYC)."]}}